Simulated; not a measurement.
{"formula": "C11H14N4O5", "space_group": "P-1", "property": "Bader charges", "method": {"name": "r²SCAN+rVV10, with Bader's analysis of the density", "program": "our DFT code", "known_error": "In our tests on over 100 crystals, our DFT code's and VASP's mean charges of an element differed by 0.01 e in the median, and by about 0.3 e at most, in perchlorates, where our DFT code's match a calculation with all the electrons."}, "notes": ["Sites are numbered by element in the order of the structure's list, and are given only where an element's atoms differ by 0.05 e or more.", "A Bader charge is not an oxidation state: in a salt it's usually smaller, and in an alloy it also counts how the atoms share the space.", "Our own script averages the atoms' charges, and gives any maximum of the density on a bond between two like atoms of a non-metal or metalloid to those atoms.", "The remaining notes are on the crystal's structure and ground state.", "In a crystal of molecules, the gap in r²SCAN+rVV10 was typically 35 to 45% narrower than by G₀W₀ in our tests."], "caution": "The crystal's structure or ground state is in some doubt; see the notes after the results.", "values": {"mean_charges_e": {"C": 0.76, "H": 0.23, "O": -1.25, "N": -1.32}, "charges_of_unlike_sites_e": {"C1": 0.42, "C2": 1.97, "C3": 0.04, "C4": 0.06, "C5": 0.41, "C6": 0.04, "C7": 0.31, "C8": 0.29, "C9": 1.43, "C10": 1.42, "C11": 1.98, "H1": 0.05, "H2": 0.1, "H3": 0.14, "H4": 0.14, "H5": 0.08, "H6": 0.11, "H7": 0.06, "H8": 0.07, "H9": 0.54, "H10": 0.07, "H11": 0.08, "H12": 0.53, "H13": 0.62, "H14": 0.61}, "mean_basin_volumes_Å3": {"C": 7.5, "H": 4.8, "O": 17.8, "N": 12.1}}, "structure": {"cell": {"a": 8.016, "b": 8.234, "c": 10.452, "alpha": 103.13, "beta": 88.82, "gamma": 120.71}, "sites": [["C", "2i", 0.0669, 0.3392, 0.4007], ["C", "2i", 0.0682, 0.8286, 0.43], ["C", "2i", 0.1091, 0.7082, 0.6541], ["C", "2i", 0.1357, 0.6737, 0.7844], ["C", "2i", 0.1829, 0.0066, 0.8815], ["C", "2i", 0.1969, 0.8539, 0.8951], ["C", "2i", 0.2234, 0.3301, 0.9581], ["C", "2i", 0.2842, 0.3325, 0.5562], ["C", "2i", 0.2764, 0.8662, 0.0216], ["C", "2i", 0.2787, 0.8191, 0.5921], ["C", "2i", 0.3209, 0.1918, 0.1032], ["H", "2i", 0.001, 0.549, 0.8025], ["H", "2i", 0.1156, 0.2729, 0.873], ["H", "2i", 0.2003, 0.4211, 0.3581], ["H", "2i", 0.125, 0.0092, 0.7897], ["H", "2i", 0.1793, 0.3928, 0.0449], ["H", "2i", 0.2694, 0.2486, 0.6266], ["H", "2i", 0.2484, 0.636, 0.7851], ["H", "2i", 0.3744, 0.4876, 0.6047], ["H", "2i", 0.363, 0.9561, 0.4387], ["H", "2i", 0.3632, 0.4437, 0.9375], ["H", "2i", 0.3509, 0.2931, 0.4724], ["H", "2i", 0.3963, 0.0556, 0.208], ["H", "2i", 0.4027, 0.7431, 0.1983], ["H", "2i", 0.4344, 0.5903, 0.2343], ["O", "2i", 0.055, 0.8898, 0.3364], ["O", "2i", 0.2976, 0.7378, 0.0465], ["O", "2i", 0.3791, 0.3393, 0.1942], ["O", "2i", 0.4568, 0.7203, 0.2703], ["O", "2i", 0.4482, 0.8694, 0.6306], ["N", "2i", 0.0904, 0.2851, 0.5095], ["N", "2i", 0.239, 0.1697, 0.9814], ["N", "2i", 0.2443, 0.8692, 0.4832], ["N", "2i", 0.3325, 0.0368, 0.1175]], "relaxed_in": "r²SCAN+rVV10", "starting_structure": "a measured one from the Crystallography Open Database"}, "ground_state": {"method": "r²SCAN+rVV10", "program": "our DFT code", "energy_above_hull_meV_per_atom": 147, "magnetic_order": "none"}, "notes_on_the_results": {"notes": ["The remaining notes are on the crystal's structure and ground state.", "The crystal's relaxation moved far from the starting structure.", "Its volume ends 8% smaller than in the measured structure from which it began. The calculation leaves out thermal and zero-point expansion."]}, "run_times": {"this_property": ["Our DFT code, r²SCAN+rVV10 single point with Bader charges (68 atoms, 80 k-points): 72 s on 16 vCPUs (Intel Xeon)."]}}